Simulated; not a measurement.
{"formula": "Ca4CuIn3", "space_group": "P4/mmm", "property": "relaxed structure and formation energy", "method": {"name": "r²SCAN", "program": "dft", "known_error": "On alloys and other crystals with few anions or none in our tests, it missed measured formation enthalpies by 0.05 eV per atom and volumes by 1.5% on average. Its competing phases and elements may have used any of our builds. Put on one zero, their energies agreed within 0.13 meV per atom in nine of ten, but about one magnetic run in fifty ended in another state."}, "notes": ["A learned potential took the relaxation's first steps, and DFT finished it. No distortion of lower symmetry was looked for, except any that an order of spins or orbitals brings, so the crystal may be unstable against one.", "The hull is built from a list of measured and predicted phases of these elements, in the same method. Most of those were relaxed by a learned potential and then loosely by DFT, which in a few left the potential's cell as it was.", "In our tests the cohesive energies of 22 transition metals missed by 0.4 eV per atom on average, and a compound carries its elements' errors in proportion.", "The states at the Fermi level are averaged over about 0.1 eV.", "A label such as Ca1 counts that element's sites, in the structure's order.", "The formation energy is relative to fcc Ca, fcc Cu and tetragonal In.", "Our list of phases has no other structure of this formula, so none was compared."], "structure": {"cell": {"a": 3.701, "c": 15.63}, "sites": [["Ca", "2g", 0, 0, 0.1093], ["Ca", "2g", 0, 0, 0.3703], ["Cu", "1c", 0.5, 0.5, 0], ["In", "1d", 0.5, 0.5, 0.5], ["In", "2h", 0.5, 0.5, 0.2403]], "relaxed_in": "r²SCAN", "before_relaxation": {"source": "a calculated one from the Alexandria database", "space_group": "P4/mmm", "cell": {"a": 3.771, "c": 15.473}, "sites": [["Ca", "2g", 0, 0, 0.1116], ["Ca", "2g", 0, 0, 0.3713], ["Cu", "1c", 0.5, 0.5, 0], ["In", "1d", 0.5, 0.5, 0.5], ["In", "2h", 0.5, 0.5, 0.243]]}}, "values": {"formation_energy_eV_per_atom": -0.417, "energy_above_hull_meV_per_atom": 62, "cohesive_energy_eV_per_atom": 2.85, "band_gap_eV": 0.0, "states_at_fermi_level_per_eV_per_atom": 0.51, "unenhanced_sommerfeld_coefficient_mJ_per_K2_per_mol_of_atoms": 1.21, "density_g_per_cm3": 4.41, "volume_Å3_per_atom": 26.76, "magnetic_order": "none", "dimensions_of_bonding": 3, "is_polar": false, "nearest_neighbours_Å": {"Ca–Cu": 3.13, "Ca–In": 3.31}, "neighbours": {"Ca1": "4 Cu at 3.13 Å, 4 In at 3.32 Å and 5 Ca (1 at 3.42 and 4 at 3.70 Å)", "Ca2": "8 In at 3.31 Å and 4 Ca at 3.70 Å", "Cu": "8 Ca at 3.13 Å [cube]", "In1": "8 Ca at 3.31 Å and 4 In at 3.70 Å", "In2": "8 Ca (4 at 3.31 and 4 at 3.32 Å) and 4 In at 3.70 Å"}, "shortest_distances_of_other_pairs_Å": {"Cu–Cu": 3.7, "Cu–In": 3.76}, "lowest_mixture_of_other_formulas": [{"formula": "CaIn", "space_group": "I4/mmm", "share_of_atoms": 0.55, "formation_energy_eV_per_atom": -0.586, "structure_is_from": "the Materials Project"}, {"formula": "Ca2In", "space_group": "Pnma", "share_of_atoms": 0.3, "formation_energy_eV_per_atom": -0.468, "structure_is_from": "the Materials Project"}, {"formula": "CaCu5", "space_group": "P6/mmm", "share_of_atoms": 0.15, "formation_energy_eV_per_atom": -0.115, "structure_is_from": "the Materials Project"}], "energy_above_that_mixture_meV_per_atom": 62}, "notes_on_the_results": {"notes": ["No moments survive from a start with parallel spins."]}, "run_times": {"relaxation_and_ground_state": ["The learned potential PET-MAD, first guess at the structure, which DFT may not use (8 atoms): 11 s on 4 vCPUs (Intel Xeon).", "r²SCAN single point, 4 runs (8 atoms): from 7 s (196 k-points, spin-polarised, light settings) to 18 s (392 k-points) on 4 vCPUs (AMD EPYC), summing to 42 s.", "r²SCAN relaxation (8 atoms, 200 k-points, 7 steps): 15 s on 4 vCPUs (AMD EPYC).", "r²SCAN single point with band energies (8 atoms, 256 k-points, bands at 123 k-points): 8 s on 16 vCPUs (AMD EPYC).", "Together these used 6.7 vCPU-minutes."]}}